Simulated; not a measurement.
{"formula": "RbMnHfF7", "space_group": "Cmcm", "property": "magnetic ground state among collinear orders", "method": {"name": "r²SCAN+U (U = 1.7 eV on Mn)", "program": "dft", "known_error": "On oxides and halides with a U in our tests, it told rightly whether a magnet has a net moment or is an antiferromagnet in 158 of 184, missed measured ordered moments by 0.3 μB on average, and gave an order to 10 of 11 that really have none. Its competing phases and elements may have used any of our builds. Put on one zero, their energies agreed within 0.13 meV per atom in nine of ten, but about one magnetic run in fifty ended in another state."}, "notes": ["The moments are spins alone, and a site's is that within a sphere whose radius is about 0.4 of its atom's shortest bond.", "The values with spin–orbit coupling rest on a further run, with no atom moved and the spins started along c. All the others leave it out.", "In our tests on five chlorides and bromides, the gap in r²SCAN with a U was up to 1.5 eV too narrow. We have tested no fluoride, whose gap may be several eV too narrow."], "caution": "Some of these results are doubtful; see the notes after them.", "structure": {"cell": {"a": 6.647, "b": 10.937, "c": 8.291}, "sites": [["Rb", "4a", 0, 0, 0], ["Mn", "4c", 0, 0.3086, 0.25], ["Hf", "4c", 0, 0.6919, 0.25], ["F", "4c", 0, 0.5058, 0.25], ["F", "8f", 0, 0.2986, 0.5072], ["F", "8g", 0.1823, 0.8482, 0.25], ["F", "8g", 0.1994, 0.1419, 0.25]], "relaxed_in": "r²SCAN+U (U = 1.7 eV on Mn)", "starting_structure": "a guess, made by putting other elements into another crystal's structure, and relaxing or resizing it with learned potentials"}, "values": {"magnetic_order": "antiferromagnetic", "kind_of_order_is_decided_in_this_method": false, "net_moment_μB_per_formula_unit": 0.0, "site_moments_μB": {"Mn": [4.31, -4.31]}, "with_spin_orbit": {"sizes_of_spin_moments_μB": {"Mn": 4.31}}, "without_it_on_the_same_k_points": {"sizes_of_spin_moments_μB": {"Mn": 4.31}}, "list_of_orders": [{"order": "the ground state's order (spins opposed in half of the Mn–Mn pairs at 5.47 Å, half at 5.89 Å and half at 6.40 Å)", "energy_meV_per_magnetic_atom": -0.4}, {"order": "spins opposed in half of the Mn–Mn pairs at 5.47 Å, half at 5.89 Å and all at 6.40 Å", "energy_meV_per_magnetic_atom": -0.3}, {"order": "spins opposed in half of the Mn–Mn pairs at 5.47 Å, half at 5.89 Å and none at 6.40 Å", "energy_meV_per_magnetic_atom": -0.2}, {"order": "spins opposed in half of the Mn–Mn pairs at 5.47 Å, all at 5.89 Å and half at 6.40 Å", "energy_meV_per_magnetic_atom": -0.2}, {"order": "spins opposed in all of the Mn–Mn pairs at 5.47 Å, none at 5.89 Å and all at 6.40 Å", "energy_meV_per_magnetic_atom": 0.0}, {"order": "parallel spins", "energy_meV_per_magnetic_atom": 0}]}, "ground_state": {"method": "r²SCAN+U", "program": "dft", "energy_above_hull_meV_per_atom": 0}, "notes_on_the_results": {"notes": ["By their coarse meshes of k-points, the list's energies can be several meV off.", "The lowest orders that were compared lie within 1 meV per magnetic atom of each other, so in this method the crystal would order only below about 10 K, if at all, unless other pairs of spins couple more strongly.", "The magnetic order is undecided, since the lowest states are too close to rank with confidence. One of them has a net moment of 5.0 μB per formula unit, and the values are for another. Spins are opposed in half of the Mn–Mn pairs at 5.47 Å and in half at 5.89 Å. The spins form alternating (111) layers, 4.7 Å apart.", "This is the lowest state found from nine collinear starts. The list's distances and energies, per Mn, are from rougher runs with fewer k-points, on the structure relaxed from parallel spins. With the full k-points, and relaxed only where that promised a gain, this state lies 0.4 meV per Mn below parallel spins. Relaxing this order promised next to no gain, so its structure is the one to which the parallel start relaxed. The gap depends on the order: in r²SCAN+U and on the same k-points, another state, with a net moment of 5.0 μB per formula unit, has a gap that is 0.37 eV narrower. The list leaves out further states, from −0.2 up."]}}